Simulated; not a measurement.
{"formula": "Sr2Ca2Au3", "space_group": "R-3m", "property": "Mössbauer parameters", "of": {"nucleus": "197Au"}, "method": {"name": "r²SCAN", "program": "dft", "known_error": "Those of linear gold(I) were 11 to 38% too small, and those of square-planar gold(III) up to 1.9 mm/s off, most of all where the measured one is near zero."}, "notes": ["Spin–orbit coupling is left out, which can move the gradients at and beside Au. In our tests it moved some heavy elements' by next to nothing, and Bi's in Bi₂Se₃ by over half.", "The line was fitted to shifts from −1.47 to +2.45 mm/s, so one outside that range may be further off."], "caution": "Some of these results are doubtful; see the notes after them.", "values": {"sites": {"Au1": {"isomer_shift_mm_per_s": null, "quadrupole_splitting_mm_per_s": 0.48, "Vzz_1e21_V_per_m2": 4.52, "asymmetry": 0, "Vzz_axis": "along c (towards a neighbouring Sr)"}, "Au2": {"isomer_shift_mm_per_s": null, "quadrupole_splitting_mm_per_s": -0.68, "Vzz_1e21_V_per_m2": -6.44, "asymmetry": 0, "Vzz_axis": "along c (along its bonds to Ca and Sr)"}}}, "structure": {"cell": {"a": 5.167, "c": 26.395}, "sites": [["Sr", "6c", 0, 0, 0.1225], ["Ca", "6c", 0, 0, 0.3704], ["Au", "3a", 0, 0, 0], ["Au", "6c", 0, 0, 0.2527]], "relaxed_in": "r²SCAN", "starting_structure": "a calculated one from the Alexandria database"}, "ground_state": {"method": "r²SCAN", "program": "dft", "energy_above_hull_meV_per_atom": 81, "magnetic_order": "none"}, "notes_on_the_results": {"notes": ["The parameters are for atoms at rest. Velocities are for the γ ray of 77.3 keV. The splitting has the sign of eQVzz, for the ground level's tabulated quadrupole moment Q of +547 mb (Stone, IAEA, INDC(NDS)-0833, 2021). A site's number counts its element's sites in the structure's order.", "At Au1 the isomer shift comes out as +6.39 mm/s.", "At Au1, a coarser mesh of k-points changes the quadrupole splitting by 0.03 mm/s.", "At Au2 the isomer shift comes out as +6.97 mm/s.", "By Löwdin's projections in the DFT code, Au1's d orbitals hold 9.69 electrons, and dxy + dx²−y² − (dxz + dyz)/2 − dz² is 0.00, with z along the axis of Vzz; Au2's d orbitals hold 9.69 electrons, and dxy + dx²−y² − (dxz + dyz)/2 − dz² is 0.00, with z along the axis of Vzz. These counts move charge from anions to cations, so they compare only between sites with like neighbours, and to about 0.03 electron. A positive imbalance makes Vzz more positive, but uneven p orbitals, which aren't counted, often outweigh it.", "The isomer shift is against a source in Pt, from the density at the nucleus by a straight line that is fitted to the measured shifts of 12 sites. It misses those by nearly a fifth of their range, so the shift isn't given as a value."]}, "run_times": {"this_property": ["r²SCAN single point with electric field gradients (7 atoms, 2,048 k-points): 1.9 min on 4 vCPUs (Intel Xeon).", "r²SCAN single point with electric field gradients on a coarser k-mesh as a check (7 atoms, 864 k-points): 61 s on 4 vCPUs (Intel Xeon).", "r²SCAN single point (7 atoms, 500 k-points): 25 s on 4 vCPUs (Intel Xeon).", "Together these used 14 vCPU-minutes."]}}